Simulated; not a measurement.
{"formula": "Hf3TiS8", "space_group": "R-3m", "property": "large polarons", "method": {"name": "r²SCAN+rVV10, by Fröhlich's model and Feynman's solution of it, from the band masses, the Born charges and the vibrations at Γ, with the response to a field in r²SCAN", "program": "dft", "known_error": "In our tests on six simple semiconductors and halides, the electrons' coupling lay within 20% of the value that follows from measurements in five (listed by Devreese, arXiv:cond-mat/0004497) and was half of it in CuCl (whose measured phonon we took from memory), and holes, edges of d or f bands and compounds of Pb, Bi or Po weren't tested."}, "notes": ["Spin–orbit coupling is left out. Where an edge is made of the levels of Hf, other than s levels, it can change that carrier's mass severalfold, and the other values change with the mass.", "Masses are in electron masses, at the polar phonons' energy from each band edge, and α is the Fröhlich coupling. The model leaves out short-range forces, which can trap a carrier whatever its α."], "caution": "Some of these results are doubtful; see the notes after them.", "values": {"electron_frohlich_coupling": 1.73, "electron_polaron_binding_meV": 56, "electron_polaron_mass_m_e": 1.1, "hole_frohlich_coupling": null, "hole_polaron_binding_meV": null, "hole_polaron_mass_m_e": null, "mean_longitudinal_polar_phonon_meV": 32}, "structure": {"cell": {"a": 7.165, "c": 17.959}, "sites": [["Hf", "9d", 0.5, 0, 0.5], ["Ti", "3b", 0, 0, 0.5], ["S", "6c", 0, 0, 0.2476], ["S", "18h", 0.1615, 0.8385, 0.579]], "relaxed_in": "r²SCAN+rVV10", "starting_structure": "a calculated one from the Alexandria database"}, "ground_state": {"method": "r²SCAN+rVV10", "program": "dft", "energy_above_hull_meV_per_atom": 21, "magnetic_order": "none"}, "notes_on_the_results": {"notes": ["ε∞ is 8.60 and ε₀ is 51.9, and 1/ε∞ − 1/ε₀, as a mean over directions, is 0.0945. The longitudinal polar modes that screen most lie between 22 and 43 meV.", "Electrons, at Γ: the conductivity mass is 0.76, and α uses ⟨√m⟩² = 0.74, over 3 bands. Summed over the polar modes, α is 1.73, and with a mean phonon of 32 meV the length √(ħ/2mω) is 12.7 Å. The polaron is bound by 56.4 meV, and its mass is 1.1. The bands' mixing, which is left out, would make the polaron heavier. By direction and band, the masses run from about 0.32 to 2.2 or more, so one mass stands for them only roughly. The band is no ellipsoid, and by a rough estimate its warping could change the polaron's mass by a tenth to a fifth.", "Holes, at Γ: the conductivity mass is 0.63, and α uses ⟨√m⟩² = 0.51, over 2 bands. Summed over the polar modes, α is 1.45, and with a mean phonon of 31 meV the length √(ħ/2mω) is 15.6 Å. The polaron is bound by 46.1 meV, and its mass is 0.88. With the band's anisotropy, the coupling adds to the polaron's mass, to first order, as α = 1.76 would in a round band. By direction and band, the masses run from about 0.19 to 4.4 or more, so one mass stands for them only roughly. The conductivity mass and the polaron's mass are unsure, since they depend on how the band is interpolated and averaged between the calculated directions. The band is no ellipsoid, and by a rough estimate its warping could change the polaron's mass by a tenth to a fifth. None of these numbers for the holes counts as a value, since in r²SCAN+rVV10 another valley, or a flat stretch of the band, lies within 0.05 eV of their edge, and the model leaves that out. By another interpolation of the bands, summed over the whole zone with any other valleys, the conductivity mass is about 0.71 instead.", "Each band within 0.12 eV of an edge is calculated out to 0.4 Å⁻¹ from it, and interpolated smoothly between the calculated directions. The conductivity mass is from the carriers' mean squared speed in those bands, by Boltzmann's weights. Their kT is set to two fifths of the phonons' energy, so that a parabolic band's current would be carried at that energy.", "For the coupling and the range of masses, a band is taken as a parabola in each direction, which understates α and the polaron's mass where it flattens further out. Where it doesn't reach the phonons' energy, the parabola is fitted where it comes nearest to that, and is rough. In the coupling, a split-off band counts by its Boltzmann factor at 300 K, or is left out if it's over 0.04 eV away and flat in some direction. A polaron's mass is the conductivity mass times the factor that Feynman's whole solution gives for the ellipsoid that best fits its band.", "With so narrow a calculated gap, ε∞ and a light band's mass can be far off, and the polarons' values with them.", "The remaining notes are on the crystal's structure and ground state.", "The crystal's relaxation began in space group C2/m with 12 atoms in the primitive cell, and ended within 0.03 Å of the higher symmetry of space group R-3m.", "At its size, the gap in r²SCAN+rVV10 is typically 20 to 40% too narrow, by our tests, and can be under half the real one."]}, "run_times": {"this_property": ["r²SCAN+rVV10 finite-difference Γ-point phonons with their ground state (12 atoms, 108 k-points): 3.6 min on 16 vCPUs (Intel Xeon).", "r²SCAN DFPT permittivity and Born charges with their ground state (12 atoms, 108 k-points, further k-points of its own for the field's response): 1.9 min on 16 vCPUs (Intel Xeon).", "r²SCAN+rVV10 single point with band energies, 3 runs (12 atoms, 108 k-points): from 9 s (bands at 12 k-points) to 13 s (bands at 105 k-points) on 16 vCPUs (Intel Xeon), summing to 32 s.", "r²SCAN+rVV10 single point with band energies, 3 runs (12 atoms, 108 k-points, bands at 19 k-points): 31 to 64 s each on 4 vCPUs (Intel Xeon), summing to 2.6 min.", "Together these used 1.8 vCPU-hours."]}}